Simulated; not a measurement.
{"formula": "FeAl6Si2", "space_group": "P-62m", "property": "plasma frequency and Fermi velocity", "method": {"name": "r²SCAN", "program": "The DFT code and BoltzTraP2 26.3.1", "known_error": "In our tests on 28 metals, its plasma frequencies missed the measured ones by 13% in the median and were mostly too high, most of all in the magnets Fe and FeSn, at 1.7 and 2.6 times the measured."}, "notes": ["BoltzTraP2 interpolated the bands from 350 irreducible k-points. The sums over the Fermi surface are at 300 K, without spin–orbit coupling, averaged over magnetic domains. The plasma frequency is Drude's, unscreened. All electrons are taken to have one mean free path λ, which isn't calculated. Correlations that make electrons heavier are left out.", "These are the figures of the magnetic order that is given, and can change much with that order.", "The remaining notes are on the crystal's structure and ground state.", "r²SCAN puts the magnetic metals Cr, Fe and Co too low in energy beside many of their compounds, so one that has been made can seem unstable, most of all where that element is among its competing phases.", "r²SCAN can give a metal moments that are too large, or that the real one lacks, and can choose the wrong order."], "values": {"plasma_frequency_eV": 4.58, "rms_fermi_velocity_1e5_m_per_s": 7.91, "resistivity_times_mean_free_path_1e-16_ohm_m2": 19.7, "lowest_plasma_frequency_eV": 3.16, "highest_plasma_frequency_eV": 6.56, "resistivity_times_mean_free_path_along_best_axis_1e-16_ohm_m2": 10.5, "resistivity_times_mean_free_path_along_worst_axis_1e-16_ohm_m2": 35.0}, "structure": {"cell": {"a": 6.655, "c": 3.558}, "sites": [["Fe", "1a", 0, 0, 0], ["Al", "3f", 0.3741, 0, 0], ["Al", "3g", 0.7475, 0, 0.5], ["Si", "2d", "1/3", "2/3", 0.5]], "relaxed_in": "r²SCAN", "starting_structure": "a calculated one from the Alexandria database"}, "ground_state": {"method": "r²SCAN", "program": "dft", "energy_above_hull_meV_per_atom": 94, "magnetic_order": "antiferromagnetic"}, "notes_on_the_results": {"notes": ["The plasma frequency is 3.16 eV in the ab plane and 6.56 along c, with a root mean square of 4.58. On their own k-mesh, these sums have 0.19 states per eV and atom at the Fermi level.", "The resistivity times λ is 35.0 × 10⁻¹⁶ Ω m² in the ab plane and 10.5 along c, with a harmonic mean of 19.7."]}, "run_times": {"this_property": ["r²SCAN single point with band energies, 5 runs (18 atoms, 448 k-points, spin-polarised): from 42 s (bands at 60 k-points) to 84 s (bands at 320 k-points) on 16 vCPUs (AMD EPYC), summing to 5.0 min.", "BoltzTraP2, band interpolation and Boltzmann transport, 3 runs (18 atoms, 22 bands): from 8 s (140 irreducible k-points) to 9 s (60 irreducible k-points) on 4 vCPUs (AMD EPYC), summing to 25 s.", "Together these used 82 vCPU-minutes."]}}